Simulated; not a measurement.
{"formula": "MgCr2Ge4O12", "space_group": "C2", "property": "relaxed structure and formation energy", "method": {"name": "r²SCAN+U (U = 1 eV on Cr)", "program": "dft", "known_error": "On oxides and halides with a U in our tests, it missed measured formation enthalpies by 0.03 eV per atom and volumes by 1% on average. Its competing phases and elements may have used any of our builds. Put on one zero, their energies agreed within 0.13 meV per atom in nine of ten, but about one magnetic run in fifty ended in another state."}, "notes": ["A learned potential took the relaxation's first steps, and DFT finished it. No distortion of lower symmetry was looked for, except any that an order of spins or orbitals brings, so the crystal may be unstable against one.", "The hull is built from a list of measured and predicted phases of these elements, in the same method. Most of those were relaxed by a learned potential and then loosely by DFT, which in a few left the potential's cell as it was.", "The energies of the metals with a U, and of O₂, F₂ and Cl₂, each have a shift that is fitted to measured formation enthalpies.", "A label such as Cr1 counts that element's sites, in the structure's order.", "The formation energy is relative to hcp Mg, Cr's fitted energy, diamond Ge and O₂'s fitted energy.", "The relaxed crystal is itself among the listed phases, one from the Materials Project.", "In our tests on oxides, the gap in r²SCAN with a U missed measured ones by 0.5 eV on average, and was about as often too wide as too narrow.", "r²SCAN+U can choose the wrong magnetic order, or give one to a crystal that really has none."], "caution": "Some of these results are doubtful; see the notes after them.", "values": {"formation_energy_eV_per_atom": -2.117, "energy_above_hull_meV_per_atom": 59, "band_gap_eV": 2.82, "gap_is_direct": false, "least_direct_gap_eV": 2.85, "density_g_per_cm3": 4.53, "volume_Å3_per_atom": 11.77, "magnetic_order": "ferromagnetic", "kind_of_order_is_decided_in_this_method": false, "net_moment_μB_per_formula_unit": 6.0, "dimensions_of_bonding": 3, "is_polar": true, "nearest_neighbours_Å": {"Ge–O": 1.71, "Cr–O": 1.93, "Mg–O": 2.13}, "neighbours": {"Mg": "6 O (2 at 2.13 and 4 at 2.14 Å)", "Cr1 and Cr2": "6 O at 1.93 to 2.11 Å [CrO₆ octahedron, angles 79 to 109°]", "Ge1 and Ge2": "4 O at 1.71 to 1.81 Å [GeO₄, with angles of 89 to 126°]", "O1": "1 Ge at 1.75 Å and 2 Cr at 1.99 Å", "O2": "1 Ge at 1.78 Å, 2 Cr at 2.02 and 2.11 Å and 1 Mg at 2.13 Å", "O3": "1 Ge at 1.73 Å, 1 Cr at 1.95 Å and 1 Mg at 2.14 Å", "O4": "2 Ge at 1.73 and 1.75 Å (129° apart)", "O5": "2 Ge at 1.76 and 1.81 Å (132° apart) and 1 Mg at 2.14 Å", "O6": "1 Ge at 1.71 Å and 1 Cr at 1.93 Å (Ge–O–Cr 143°)"}, "shortest_distances_of_other_pairs_Å": {"Mg–Ge": 3.0, "Cr–Cr": 3.12, "Cr–Ge": 3.13, "Ge–Ge": 3.14, "Mg–Cr": 3.18}, "lowest_mixture_of_other_formulas": [{"formula": "GeO2", "space_group": "P4_2/mnm", "share_of_atoms": 0.632, "formation_energy_eV_per_atom": -1.917, "structure_is_from": "the Materials Project"}, {"formula": "MgCr2O4", "space_group": "Fd-3m", "share_of_atoms": 0.368, "formation_energy_eV_per_atom": -2.621, "structure_is_from": "the Materials Project"}], "energy_above_that_mixture_meV_per_atom": 59}, "structure": {"cell": {"a": 10.26, "b": 8.688, "c": 5.431, "beta": 112.46}, "sites": [["Mg", "2a", 0, -0.0005, 0], ["Cr", "2a", 0, 0.6341, 0], ["Cr", "2b", 0, 0.8098, 0.5], ["Ge", "4c", 0.2046, 0.3208, 0.985], ["Ge", "4c", 0.2143, 0.1266, 0.5056], ["O", "4c", 0.1028, 0.6445, 0.3939], ["O", "4c", 0.1076, 0.8158, 0.8995], ["O", "4c", 0.1187, 0.9572, 0.4131], ["O", "4c", 0.139, 0.2563, 0.6584], ["O", "4c", 0.1444, 0.1851, 0.1588], ["O", "4c", 0.1578, 0.5057, 0.0254]], "relaxed_in": "r²SCAN+U (U = 1 eV on Cr)", "before_relaxation": {"source": "a calculated one from the Materials Project", "space_group": "C2", "cell": {"a": 10.377, "b": 8.824, "c": 5.513, "beta": 112.26}, "sites": [["Mg", "2a", 0, 0, 0], ["Cr", "2a", 0, 0.6329, 0], ["Cr", "2b", 0, 0.8108, 0.5], ["Ge", "4c", 0.2047, 0.3199, 0.9856], ["Ge", "4c", 0.2133, 0.1271, 0.505], ["O", "4c", 0.1038, 0.6449, 0.3939], ["O", "4c", 0.1072, 0.8154, 0.8989], ["O", "4c", 0.118, 0.9589, 0.4089], ["O", "4c", 0.1378, 0.2544, 0.6609], ["O", "4c", 0.1433, 0.1858, 0.1594], ["O", "4c", 0.158, 0.504, 0.0239]]}}, "notes_on_the_results": {"notes": ["Through its 6 O, Mg shares edges with 3 Cr and 2 Ge, and corners with 4 Ge. Through its 6 O, Cr1 shares edges with 1 Mg and 2 Cr, and corners with 6 Ge. Through its 6 O, Cr2 shares edges with 2 Mg and 2 Cr, and corners with 6 Ge. Through its 4 O, Ge1 shares corners with 2 Mg, 3 Cr and 2 Ge (Ge–O–Ge 129 to 132°). Through its 4 O, Ge2 shares an edge with 1 Mg, and corners with 3 Cr and 2 Ge (Ge–O–Ge 129 to 132°).", "Learned potentials relaxed some other structures of this formula and put them higher, and DFT didn't calculate them. The nearest is in space group P1, and is estimated to lie about 60 meV per atom higher.", "The magnetic order is undecided, since the lowest states are too close to rank with confidence.", "The gap depends on the order: in r²SCAN+U and on the same k-points, another state, with opposed spins and no net moment, has a gap that is 0.12 eV wider.", "Occupations of the d shells' natural orbitals, out of 1 for each spin, with U = 1 eV on Cr: Cr1, majority 0.98 × 3, 0.29, 0.28 and minority 0.23, 0.21, 0.09, 0.08 × 2; Cr2, majority 0.98 × 3, 0.30, 0.28 and minority 0.24, 0.22, 0.10, 0.08, 0.07.", "The band gap is indirect, from the zone-boundary point k = (0.5, 0.5, −0.5) to the zone-boundary point k = (0, 0, 0.5). Both edges of the gap belong to the majority spin. The least direct gap within one spin lies at the zone-boundary point k = (0, 0, 0.5). Here k is in the reciprocal axes of the conventional cell."]}, "run_times": {"relaxation_and_ground_state": ["The learned potential PET-OMat, first guess at the structure, which DFT may not use (19 atoms): 13 s on 4 vCPUs (Intel Xeon).", "r²SCAN+U single point, 7 runs (19 atoms): from 19 s (45 k-points, spin-polarised, light settings) to 30 s (60 k-points, spin-polarised, light settings) on 4 vCPUs (AMD EPYC), summing to 2.8 min.", "r²SCAN+U single point, 14 runs (spin-polarised): from 11 s (19 atoms, 64 k-points, light settings) to 3.2 min (76 atoms, 60 k-points) on 16 vCPUs (AMD EPYC), summing to 8.8 min.", "r²SCAN+U relaxation (19 atoms, 45 k-points, spin-polarised, 6 steps): 19 s on 16 vCPUs (AMD EPYC).", "r²SCAN+U single point with band energies, 2 runs (19 atoms, 240 k-points, spin-polarised): 30 s (bands at 13 k-points) and 35 s (bands at 78 k-points) on 16 vCPUs (AMD EPYC).", "Together these used 2.9 vCPU-hours."]}}